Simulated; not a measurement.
{"formula": "MgNi2Si2", "space_group": "I4/mmm", "property": "relaxed structure and formation energy", "method": {"name": "r²SCAN", "program": "dft", "known_error": "On alloys and other crystals with few anions or none in our tests, it missed measured formation enthalpies by 0.05 eV per atom and volumes by 1.5% on average. Its competing phases and elements may have used any of our builds. Put on one zero, their energies agreed within 0.13 meV per atom in nine of ten, but about one magnetic run in fifty ended in another state."}, "notes": ["A learned potential took the relaxation's first steps, and DFT finished it. No distortion of lower symmetry was looked for, except any that an order of spins or orbitals brings, so the crystal may be unstable against one.", "The hull is built from a list of measured and predicted phases of these elements, in the same method. Most of those were relaxed by a learned potential and then loosely by DFT, which in a few left the potential's cell as it was.", "In our tests the cohesive energies of 22 transition metals missed by 0.4 eV per atom on average, and a compound carries its elements' errors in proportion.", "The states at the Fermi level are averaged over about 0.1 eV.", "The formation energy is relative to hcp Mg, ferromagnetic fcc Ni and diamond Si."], "values": {"formation_energy_eV_per_atom": -0.397, "energy_above_hull_meV_per_atom": 52, "cohesive_energy_eV_per_atom": 4.47, "band_gap_eV": 0.0, "states_at_fermi_level_per_eV_per_atom": 0.47, "unenhanced_sommerfeld_coefficient_mJ_per_K2_per_mol_of_atoms": 1.11, "density_g_per_cm3": 4.75, "volume_Å3_per_atom": 13.84, "magnetic_order": "none", "dimensions_of_bonding": 3, "is_polar": false, "nearest_neighbours_Å": {"Ni–Si": 2.26, "Mg–Si": 2.94}, "neighbours": {"Mg": "8 Si at 2.94 Å and 8 Ni at 3.05 Å", "Ni": "4 Si at 2.26 Å, 4 Ni at 2.70 Å and 4 Mg at 3.05 Å", "Si": "4 Ni at 2.26 Å, 1 Si at 2.32 Å and 4 Mg at 2.94 Å"}, "shortest_distances_of_other_pairs_Å": {"Mg–Mg": 3.81}, "lowest_mixture_of_other_formulas": [{"formula": "MgNiSi", "space_group": "Pnma", "share_of_atoms": 0.6, "formation_energy_eV_per_atom": -0.431, "structure_is_by_analogy": true}, {"formula": "NiSi", "space_group": "Pnma", "share_of_atoms": 0.4, "formation_energy_eV_per_atom": -0.475, "structure_is_from": "the Materials Project"}], "energy_above_that_mixture_meV_per_atom": 52}, "structure": {"cell": {"a": 3.812, "c": 9.521}, "sites": [["Mg", "2a", 0, 0, 0], ["Ni", "4d", 0, 0.5, 0.25], ["Si", "4e", 0, 0, 0.378]], "relaxed_in": "r²SCAN", "before_relaxation": {"source": "a calculated one from the Open Quantum Materials Database", "space_group": "I4/mmm", "cell": {"a": 3.849, "c": 9.507}, "sites": [["Mg", "2a", 0, 0, 0], ["Ni", "4d", 0, 0.5, 0.25], ["Si", "4e", 0, 0, 0.3782]]}}, "notes_on_the_results": {"notes": ["Another structure of this formula, one from Alexandria in space group Cmcm, lies 6 meV per atom below the crystal. That structure has a formation energy of −0.403 eV per atom and 13.9 Å³ per atom, and is listed with 10 atoms in its primitive cell. On its own mesh of k-points, that structure's gap is zero in r²SCAN.", "The relaxed crystal is itself among the listed phases, one built by analogy with a form of CaNi₂Si₂.", "No lower state came from starting with parallel or opposed spins."]}, "run_times": {"relaxation_and_ground_state": ["The learned potential PET-OMat, first guess at the structure, which DFT may not use (5 atoms): 9 s on 4 vCPUs (AMD EPYC).", "r²SCAN single point, 11 runs: from 5 s (5 atoms, 512 k-points, light settings) to 18 s (10 atoms, 256 k-points, spin-polarised, light settings) on 4 vCPUs (Intel Xeon), summing to 1.9 min.", "r²SCAN relaxation (5 atoms, 512 k-points, 6 steps): 10 s on 4 vCPUs (Intel Xeon).", "r²SCAN single point with band energies (5 atoms, 600 k-points, bands at 284 k-points): 13 s on 4 vCPUs (Intel Xeon).", "Together these used 9.6 vCPU-minutes."]}}